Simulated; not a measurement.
{"material": "amorphous Nd₀.₅Zr₀.₅O₁.₅N₀.₁₇ on GaN", "family": "amorphous insulators on GaN and silicon carbide", "design": {"channel": "GaN", "host": "Nd", "guest": "Zr", "share": 0.5, "nitrogen": 0.1}, "what": "one cell of amorphous Nd₀.₅Zr₀.₅O₁.₅N₀.₁₇", "formula": "Nd18Zr18N6O54", "method": "Quenched from the melt with the learned potential PET-MAD, which also gave the vibrations, and relaxed with its cell in r²SCAN (our DFT code). The gap with vibrations is from one snapshot, so its difference from the gap at rest is noisy. A gap is at Γ. It passes over one filled level for every 20 anions, and up to as many empty ones that are spread over fewer than ten atoms. The optical permittivity is from r²SCAN in VASP.", "check_against_measurements": {"summary": "Barriers for holes were compared with 18 photoemission values from three groups, mostly of simple oxides on GaN. A change of insulator within one group's values was 0.63 eV off, against 1.03 eV for predicting no change, but among the metal oxides alone it was hardly better than predicting no change. Barriers for electrons failed the same check (1.6 eV off, no better than no change), and oxynitrides, the interface's own dipole and the other properties are unchecked.", "properties": {"barrier for holes": {"bar": "missed, with an error in a change of 0.63 eV, where 0.5 was allowed and predicting no change gives 1.03", "least_change_taken_as_resolved": "0.65 eV"}}, "failed": {"barrier for electrons": "an error in a change of 1.63 eV, against a bar of 0.50 and 1.60 for predicting no change"}}, "known_limit": "Against 12 measured cases on GaN and SiC, ten of this method's conduction edges were within about 0.8 eV, as often high as low. MgO's was about 3 eV too low, and that of an oxide of Al and Ti 1.5 eV too high. So a change in the barrier for electrons between insulators was no better than predicting none. Where our DFT code holds a lanthanide's 4f shell in the core, it uses pslibrary's PAW files with an added f projector. That projector was set by agreement with VASP, so a repeat in VASP isn't wholly independent.", "caveats": ["The learned potential treated Nd as La. DFT has Nd with its 4f shell in the core, so the edges leave out any 4f levels.", "By our own rule, a cell is partly crystallised if its cations' strongest Bragg peak is over half a perfect crystal's. Glassy ones have 0.15 to 0.4 of it, and some lie between.", "The hybrid's gaps of these glasses can miss those of real films by about 2 eV either way. Silica's is 9.9 eV against a measured 8.9 (Afanas'ev and Stesmans, 2000), and MgO's barriers on GaN are 2.3 eV for holes and 0.1 for electrons, against a measured 1.2 and 2.8 (Supardan and colleagues, 2019)."], "quench_ps": 13.8, "partly_crystallised": false, "density_g_cm3": 5.988, "optical_permittivity_zz": 4.601, "gap_ev": {"r2scan": 3.421, "hse06": 4.263, "dielectric_dependent_pbe0": 4.746, "dielectric_dependent_pbe0_with_vibrations": 4.537}, "cations": {"Nd": {"anions_around": 7.056, "median_bond_angstrom": 2.45}, "Zr": {"anions_around": 5.889, "median_bond_angstrom": 2.117}}, "largest_force_left_ev_angstrom": 0.072, "structure_from_learned_potential": {"lattice_angstrom": [[11.448, 0.0, 0.0], [0.0, 11.448, 0.0], [0.0, 0.0, 11.448]], "sites_fractional": [["Zr", 0.9162, 0.2144, 0.966], ["Nd", 0.1566, 0.0602, 0.4658], ["O", 0.7263, 0.6615, 0.4619], ["Nd", 0.374, 0.5677, 0.2048], ["O", 0.5918, 0.7536, 0.7014], ["N", 0.976, 0.615, 0.3929], ["O", 0.5199, 0.7085, 0.3088], ["Nd", 0.3911, 0.2173, 0.5769], ["O", 0.7933, 0.337, 0.0533], ["Zr", 0.057, 0.5834, 0.2234], ["O", 0.754, 0.9216, 0.1951], ["O", 0.5618, 0.0107, 0.7107], ["Nd", 0.6202, 0.1844, 0.7954], ["O", 0.2217, 0.3151, 0.9712], ["O", 0.7713, 0.1874, 0.6335], ["O", 0.1609, 0.0876, 0.2616], ["O", 0.5371, 0.9094, 0.4935], ["O", 0.2472, 0.2341, 0.7362], ["O", 0.9834, 0.9549, 0.4108], ["O", 0.2852, 0.68, 0.8106], ["Nd", 0.9985, 0.9704, 0.1798], ["O", 0.7508, 0.9436, 0.468], ["Zr", 0.2895, 0.9688, 0.1954], ["O", 0.62, 0.2212, 0.1871], ["Zr", 0.6592, 0.9002, 0.6279], ["O", 0.5558, 0.3087, 0.6489], ["Zr", 0.1076, 0.6456, 0.7367], ["O", 0.3585, 0.7394, 0.5274], ["O", 0.9545, 0.5284, 0.0865], ["Zr", 0.7519, 0.9924, 0.0241], ["Nd", 0.1423, 0.7367, 0.4722], ["Zr", 0.4223, 0.8327, 0.3964], ["Zr", 0.6933, 0.3009, 0.5227], ["Zr", 0.1292, 0.4454, 0.4509], ["N", 0.4707, 0.6517, 0.9971], ["O", 0.95, 0.3568, 0.8687], ["O", 0.1393, 0.4848, 0.82], ["Zr", 0.6649, 0.4409, 0.0258], ["O", 0.7226, 0.4651, 0.5886], ["O", 0.8265, 0.9497, 0.6799], ["O", 0.1636, 0.9247, 0.0834], ["Nd", 0.8717, 0.3043, 0.244], ["Nd", 0.0175, 0.9392, 0.7945], ["Zr", 0.5905, 0.6764, 0.8722], ["N", 0.1964, 0.5499, 0.0809], ["O", 0.981, 0.4022, 0.5421], ["O", 0.7834, 0.1154, 0.8979], ["Nd", 0.8744, 0.7092, 0.0108], ["O", 0.1472, 0.8212, 0.6591], ["O", 0.5879, 0.4877, 0.1744], ["O", 0.5045, 0.4929, 0.3948], ["O", 0.5136, 0.542, 0.7783], ["O", 0.8115, 0.1793, 0.4073], ["Zr", 0.8677, 0.0614, 0.5405], ["Zr", 0.5388, 0.3384, 0.2948], ["Zr", 0.8771, 0.5569, 0.5399], ["N", 0.9499, 0.6587, 0.6547], ["O", 0.0524, 0.1357, 0.877], ["O", 0.5517, 0.3329, 0.9562], ["O", 0.8679, 0.1161, 0.1185], ["O", 0.9118, 0.9141, 0.9862], ["Nd", 0.2088, 0.2739, 0.1847], ["Zr", 0.6585, 0.5789, 0.3177], ["Nd", 0.8477, 0.7926, 0.3506], ["Nd", 0.556, 0.8144, 0.1283], ["O", 0.998, 0.7531, 0.1852], ["O", 0.4627, 0.967, 0.2635], ["O", 0.5801, 0.0371, 0.0453], ["O", 0.0569, 0.4016, 0.2888], ["O", 0.7407, 0.6778, 0.2013], ["N", 0.5525, 0.2221, 0.4305], ["O", 0.1765, 0.5591, 0.5794], ["O", 0.3219, 0.1116, 0.083], ["O", 0.0226, 0.0991, 0.6193], ["O", 0.3458, 0.7957, 0.1647], ["Nd", 0.3476, 0.8742, 0.6999], ["Nd", 0.5445, 0.5753, 0.588], ["Nd", 0.2291, 0.7519, 0.9944], ["Zr", 0.4832, 0.1951, 0.0637], ["O", 0.6838, 0.8195, 0.9613], ["O", 0.0491, 0.7329, 0.8879], ["O", 0.0256, 0.2904, 0.0867], ["O", 0.2505, 0.8931, 0.363], ["N", 0.4027, 0.3277, 0.1811], ["O", 0.7243, 0.4078, 0.3513], ["Nd", 0.6386, 0.0579, 0.3285], ["Nd", 0.056, 0.2954, 0.7084], ["O", 0.7241, 0.5755, 0.9291], ["Nd", 0.3511, 0.4882, 0.8811], ["O", 0.2112, 0.5764, 0.3349], ["Zr", 0.2537, 0.1453, 0.8893], ["Zr", 0.0778, 0.4385, 0.9834], ["O", 0.2165, 0.2914, 0.4708], ["O", 0.2334, 0.9733, 0.8413], ["O", 0.4284, 0.1612, 0.8856], ["O", 0.3207, 0.0291, 0.5724]]}, "structure_after_r2scan": {"lattice_angstrom": [[11.284, 0.32, 0.235], [0.32, 10.965, -0.023], [0.235, -0.023, 11.639]], "sites_fractional": [["Zr", 0.9132, 0.2329, 0.9589], ["Nd", 0.1586, 0.066, 0.4603], ["O", 0.7189, 0.6736, 0.466], ["Nd", 0.3715, 0.5796, 0.1993], ["O", 0.5693, 0.7727, 0.7068], ["N", 0.9793, 0.6206, 0.403], ["O", 0.4994, 0.7147, 0.308], ["Nd", 0.4093, 0.1836, 0.5763], ["O", 0.7864, 0.3525, 0.0542], ["Zr", 0.0625, 0.5819, 0.2272], ["O", 0.7759, 0.9233, 0.1909], ["O", 0.5501, 0.0446, 0.6833], ["Nd", 0.6188, 0.2064, 0.7866], ["O", 0.2305, 0.3131, 0.9645], ["O", 0.7649, 0.1961, 0.6226], ["O", 0.1532, 0.1002, 0.2661], ["O", 0.5504, 0.9209, 0.4787], ["O", 0.2653, 0.197, 0.7331], ["O", 0.9943, 0.9417, 0.4152], ["O", 0.2828, 0.6822, 0.8215], ["Nd", 0.9922, 0.9804, 0.2006], ["O", 0.7585, 0.9458, 0.4626], ["Zr", 0.2851, 0.9661, 0.1916], ["O", 0.6207, 0.2184, 0.1871], ["Zr", 0.6537, 0.9091, 0.6186], ["O", 0.5401, 0.325, 0.6401], ["Zr", 0.1077, 0.6328, 0.7365], ["O", 0.3713, 0.7287, 0.5386], ["O", 0.9531, 0.5243, 0.1085], ["Zr", 0.7621, 0.9976, 0.0229], ["Nd", 0.1342, 0.7397, 0.4775], ["Zr", 0.4119, 0.8499, 0.4169], ["Zr", 0.6869, 0.3104, 0.5125], ["Zr", 0.1337, 0.4383, 0.4529], ["N", 0.5028, 0.6269, 0.0071], ["O", 0.9568, 0.3757, 0.8615], ["O", 0.1684, 0.465, 0.8047], ["Zr", 0.6448, 0.4616, 0.0309], ["O", 0.7195, 0.4727, 0.5899], ["O", 0.8183, 0.9546, 0.6733], ["O", 0.1499, 0.9439, 0.0876], ["Nd", 0.8734, 0.3137, 0.2307], ["Nd", 0.9971, 0.9557, 0.778], ["Zr", 0.6027, 0.6786, 0.8702], ["N", 0.2009, 0.5495, 0.0832], ["O", 0.9877, 0.4009, 0.5512], ["O", 0.7772, 0.129, 0.8978], ["Nd", 0.865, 0.704, 0.0265], ["O", 0.1384, 0.8167, 0.6727], ["O", 0.5807, 0.4916, 0.192], ["O", 0.5074, 0.4893, 0.413], ["O", 0.5208, 0.5419, 0.7858], ["O", 0.8244, 0.1775, 0.3925], ["Zr", 0.8696, 0.0649, 0.5286], ["Zr", 0.5299, 0.3387, 0.2958], ["Zr", 0.8761, 0.5614, 0.5502], ["N", 0.946, 0.66, 0.6668], ["O", 0.0499, 0.1398, 0.8602], ["O", 0.5467, 0.3398, 0.9562], ["O", 0.8755, 0.1224, 0.1075], ["O", 0.9157, 0.9015, 0.9627], ["Nd", 0.2047, 0.2798, 0.1688], ["Zr", 0.6456, 0.5873, 0.3313], ["Nd", 0.846, 0.7872, 0.3484], ["Nd", 0.5569, 0.8146, 0.1302], ["O", 0.0001, 0.7577, 0.1863], ["O", 0.4542, 0.9664, 0.2663], ["O", 0.5835, 0.0245, 0.0632], ["O", 0.0612, 0.3929, 0.2948], ["O", 0.7321, 0.6806, 0.2066], ["N", 0.5547, 0.2162, 0.4276], ["O", 0.1788, 0.5563, 0.5782], ["O", 0.3257, 0.1099, 0.0836], ["O", 0.0217, 0.0985, 0.6139], ["O", 0.3441, 0.7977, 0.1269], ["Nd", 0.3392, 0.8536, 0.7092], ["Nd", 0.5283, 0.5742, 0.5984], ["Nd", 0.1954, 0.7655, 0.9925], ["Zr", 0.4872, 0.1934, 0.065], ["O", 0.6856, 0.8203, 0.9638], ["O", 0.0402, 0.6496, 0.9115], ["O", 0.0273, 0.2992, 0.0722], ["O", 0.2415, 0.879, 0.3518], ["N", 0.3985, 0.3334, 0.1828], ["O", 0.7287, 0.4121, 0.352], ["Nd", 0.638, 0.0509, 0.3229], ["Nd", 0.0785, 0.2918, 0.7094], ["O", 0.7382, 0.5718, 0.9244], ["Nd", 0.3615, 0.4849, 0.8946], ["O", 0.2137, 0.5742, 0.3376], ["Zr", 0.2655, 0.1342, 0.8932], ["Zr", 0.078, 0.4578, 0.9713], ["O", 0.2205, 0.2752, 0.4911], ["O", 0.2394, 0.9531, 0.861], ["O", 0.4435, 0.1508, 0.8916], ["O", 0.3243, 0.9881, 0.5424]]}, "run_times": ["r²SCAN and HSE06 on the channel's crystal in our DFT code (4 atoms): 11 s on 16 vCPUs (Intel Xeon).", "melt, quench and vibrations of the glass with PET-MAD, 6 runs (96 atoms): 1,385 to 1,803 s each on 4 vCPUs (AMD EPYC).", "r²SCAN relaxation of the glass in our DFT code, 6 runs (96 atoms): 345 to 638 s each on 16 vCPUs (AMD EPYC, Intel Xeon).", "levels of the glass in our DFT code, once with HSE06 and twice with dielectric-dependent PBE0, 6 runs (96 atoms): 207 to 460 s each on 16 vCPUs (AMD EPYC, Intel Xeon).", "melt and quench of the insulator on the channel with PET-MAD, 10 runs (278 atoms): 1,035 to 2,094 s each on 16 vCPUs (AMD EPYC).", "r²SCAN relaxation of the stack in our DFT code, 10 runs (368 atoms): 467 to 1,259 s each on 16 vCPUs (AMD EPYC, Intel Xeon)."]}